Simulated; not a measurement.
{"material": "amorphous Si₀.₈Ta₀.₂O₂.₁ on 4H-SiC", "family": "amorphous insulators on GaN and silicon carbide", "design": {"channel": "4H-SiC", "host": "Si", "guest": "Ta", "share": 0.2, "nitrogen": 0}, "what": "band alignment of amorphous Si₀.₈Ta₀.₂O₂.₁ on 4H-SiC(0001)", "method": "The line-up is the mean of 10 stacks in r²SCAN, and the insulator's edges are the median of 6 vibrating cells in dielectric-dependent PBE0. All were quenched with the learned potential PET-MAD. The channel's edges are HSE06's, with spin–orbit coupling. The code is our DFT code, but for the channel's lattice and spin–orbit shift and the permittivity, which are VASP's. The interfaces are abrupt, with no interlayer. A stack has a gap if r²SCAN gives it over 0.3 eV at its one k-point. The others are averaged in, and the barriers are unsound if they are the majority. The optical permittivity is from r²SCAN in VASP.", "check_against_measurements": {"summary": "Barriers for holes were compared with 18 photoemission values from three groups, mostly of simple oxides on GaN. A change of insulator within one group's values was 0.63 eV off, against 1.03 eV for predicting no change, but among the metal oxides alone it was hardly better than predicting no change. Barriers for electrons failed the same check (1.6 eV off, no better than no change), and oxynitrides, the interface's own dipole and the other properties are unchecked.", "properties": {"barrier for holes": {"bar": "missed, with an error in a change of 0.63 eV, where 0.5 was allowed and predicting no change gives 1.03", "least_change_taken_as_resolved": "0.65 eV"}}, "failed": {"barrier for electrons": "an error in a change of 1.63 eV, against a bar of 0.50 and 1.60 for predicting no change"}}, "known_limit": "Against 12 measured cases on GaN and SiC, ten of this method's conduction edges were within about 0.8 eV, as often high as low. MgO's was about 3 eV too low, and that of an oxide of Al and Ti 1.5 eV too high. So a change in the barrier for electrons between insulators was no better than predicting none.", "caveats": ["By our own rule, a cell is partly crystallised if its cations' strongest Bragg peak is over half a perfect crystal's. Glassy ones have 0.15 to 0.4 of it, and some lie between.", "The hybrid's gaps of these glasses can miss those of real films by about 2 eV either way. Silica's is 9.9 eV against a measured 8.9 (Afanas'ev and Stesmans, 2000), and MgO's barriers on GaN are 2.3 eV for holes and 0.1 for electrons, against a measured 1.2 and 2.8 (Supardan and colleagues, 2019)."], "against_photoemission": "This very pair wasn't compared. In the check's SiO₂ on 4H-SiC, the insulator's conduction edge over the channel's valence edge is 0.13 eV above one group's measured value, and the barrier for holes is 0.88 eV above one group's measured value. This design may miss by another amount.", "percent_of_stacks_with_a_gap": 100.0, "channel_gap_ev": 3.137, "values": {"electron_barrier_ev": 1.922, "hole_barrier_ev": 3.186, "insulator_gap_ev": 8.245, "density_g_cm3": 3.264, "optical_permittivity": 2.46}, "standard_errors_of_sampling": {"electron_barrier_ev": 0.095, "hole_barrier_ev": 0.118, "insulator_gap_ev": 0.117, "density_g_cm3": 0.043, "optical_permittivity": 0.027}, "partly_crystallised_but_counted_with_the_rest": {"stacks": "0 of 10", "cells_of_the_glass": "0 of 6"}, "definitions": "The barrier for holes is the channel's valence edge less the insulator's, and that for electrons is the insulator's conduction edge less the channel's. By our own rule, the glass's valence edge passes over one filled level for every 20 anions, which in oxides usually puts it 0.2 to 0.7 eV under the highest, and with nitrogen can put it further. Its conduction edge passes over up to as many empty levels that are spread over fewer than ten atoms.", "run_times": ["r²SCAN and HSE06 on the channel's crystal in our DFT code (8 atoms): 8 s on 16 vCPUs (Intel Xeon).", "melt, quench and vibrations of the glass with PET-MAD, 6 runs (124 atoms): 1,035 to 2,204 s each on 4 vCPUs (AMD EPYC, Intel Xeon).", "r²SCAN relaxation of the glass in our DFT code, 6 runs (124 atoms): 179 to 843 s each on 16 vCPUs (AMD EPYC).", "levels of the glass in our DFT code, once with HSE06 and twice with dielectric-dependent PBE0, 6 runs (124 atoms): 319 to 1,192 s each on 16 vCPUs (AMD EPYC, Intel Xeon).", "melt and quench of the insulator on the channel with PET-MAD, 10 runs (273 atoms): 682 to 2,113 s each on 16 vCPUs (AMD EPYC, Intel Xeon).", "r²SCAN relaxation of the stack in our DFT code, 10 runs (369 atoms): 154 to 502 s each on 16 vCPUs (AMD EPYC, Intel Xeon)."]}